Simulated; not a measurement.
{"film": "amorphous Sn–Zn oxide (Sn:Zn = 1:2)", "defect": "an oxygen vacancy", "series": "Oxygen vacancies in amorphous Sn–Zn oxide (Sn:Zn = 1:2), from site to site", "method": "Plane-wave PAW DFT in our DFT code, at the one k-point (¼, ¼, ¼) and at the film's own fixed lattice. r²SCAN found the structures, with the middle of a smooth cutoff at 330 eV in the searches and then at 540 eV. HSE06, DD-PBE0 and HISS are single points at those structures, at 510 eV. DD-PBE0 has 1/ε∞ = 0.269 of exact exchange, by the film's calculated ε∞, and HISS is a double range-separated hybrid. An even number of electrons was relaxed without spin, and then tested for a lower magnetic state in r²SCAN, but in the hybrids only at saddles with a narrow gap. \"HSE06, relaxed\" is no single point, but has each structure converged again in HSE06. At each charge DFT relaxed starting structures about the site, and for a full shell that stayed there a learned potential proposed more. The lowest form at the site was taken, which needn't be the lowest in the cell. Where hops were searched, it then settled, step by step, into any lower minimum that it reaches with its electrons kept, either over less than 0.2 eV or, if that minimum is no hop away, by a way no higher than its lowest hop. Values are for the settled form unless they say otherwise. A vacancy lies at that O site of the perfect film which is left over when all O are matched to those by the least movement, so it can move while trapped electrons stay on some of the same metals. An ionised one often settles at another site, and its main level then includes that move. Annealing, which wasn't done, would let an ionised one find lower sites and the glass close up further about it, and so raise its levels. Where no other start held two electrons, some moved metals or an O by 1 to 3 Å to make room for them, and how fast such a form arises is unknown. A formation energy has the Fermi level at the conduction edge, counts O from ½O₂ and H from ½H₂ at rest, and has Kumagai and Oba's correction for a charge's images. A level (q/q′) is the Fermi level at which those charges tie. Levels are counted from the same method's conduction edge in the perfect cell, with its atoms at rest, so a negative one is in the gap and a positive one in the band. That edge is at Γ, from a 2×2×2 mesh. Electrons that spread over more than a quarter of the atoms are the band's, and give no value. Atoms' shares and charges, lengths and harmonic wavenumbers are r²SCAN's. A free energy adds the ideal gas and three modes for each atom that comes or goes, and no other change in the film's vibrations or edges. To see whether the glass itself had relaxed, each full shell's form was undone, with any missing O put back in the best of up to 25 holes. A form one hop away wasn't, and may include such a gain. It's the end of one of the lowest few hops, and others may end lower. A metal counts as bonded to O and to H within 2.6 and 2.35 Å for Sn and 2.5 and 2.25 Å for Zn. A bond to O is broken or made if it passes that by 0.15 Å on both sides. Coordinates are in Å from the O, the vacant site, the H or the middle of two H.", "film's_making": "The film is modelled by 6 cubic and periodic cells of 154 atoms, with no surface and no hydrogen of their own. They're fully oxidised (Sn at +4, Zn at +2), so no cation dopes them, and they have no carriers. A learned potential cooled each from a melt, at 30 K/ps from 1,900 to 700 K, at no pressure. Its cations began mixed at random, and cells so small can't show whether they would separate. 1 more of this film's cells was dropped for beginning to crystallise. r²SCAN relaxed the cells to zero pressure, though a cube keeps a shear stress, mostly of 1 to 2 GPa, and aged them: it put a vacancy (neutral, and +2) or a proton at each O, or a hydride beside each metal atom, relaxed, undid that and relaxed again, and kept forms that were over 0.04 eV lower with no O–O or metal–metal bond. A wider search can still find lower ones. A sputtered or ALD film isn't made so, and its structure may differ.", "known_errors": "A random sample of defects was repeated, across some tens of amorphous oxides of In or Sn with various other cations. At the same structures, 34 r²SCAN levels differed in VASP by 0.03 eV, and 70 formation energies by 0.05 (root mean squares; 2 and 4% of the gap). From each method's conduction edge, 136 levels lay on average 0.53 eV higher in r²SCAN than in the RPA with G₀W₀'s edge, and 0.38 higher in HSE06 (20 and 14% of G₀W₀'s gap). DD-PBE0's and HISS's differed from the RPA's by 2 and 4% of it (root mean squares), though their gaps are 19 and 23% wider. None of those was a one-electron level, or that of a hydroxyl's own search. The following tests are of the same methods in amorphous In–Ga–Zn oxides, and not in this film. At 34 sites r²SCAN's search was repeated with twice the effort and another seed. Of their 60 forms, 49 kept their energy within 0.05 eV. Seven came out lower, by up to 0.4 eV (about 30% of r²SCAN's gap), and four higher, by up to 0.75. Forms in five compositions were relaxed again in cells eight times as large, in r²SCAN at the lower cutoff and with no new search. Some bare vacancies then gave their electrons to the band, and fell by 0.4 to 1.5 eV (30% of r²SCAN's gap or more), so the small cell can hold forms that a film wouldn't. They were all three neutral ones whose filled level lay within 0.3 eV of the conduction edge, three of 13 from there to 0.7, and seven of nine at +1 within 0.6, but none of 13 deeper forms. With electrons kept at the defect, 39 levels moved by 0.05 eV (root mean square; 4% of that gap), and 81 formation energies by 0.06, but 20 others, in which more than five atoms move over 0.5 Å, by 0.18 (15%). Where the ionised vacancy barely stays at its site, how far it settles depends on the search. ", "lab_check": "Nothing that this method gives for defects in this film has been checked against measurements. Against six measured amorphous oxides with Sn or Mg, HSE06's gaps were on average 31% too narrow, and HISS's and DD-PBE0's 12 and 15% off (root mean squares). What follows is of the same method in oxides of In, Ga and Zn alone. We found no measured thermodynamic level or formation energy of this defect in an amorphous film, so those and their trends with composition are unchecked. In crystalline ZnO, each method makes the vacancy deep, with no stable +1 charge, as is observed. Its filled level's depth there was 32% (1.0 eV) less than its absorption peak's energy in HSE06, which misses our bar of 0.8 eV, and 9 to 11% less in DD-PBE0 and HISS. With no bar set, 53 neutral vacancies' filled levels in amorphous InGaZnO₄ were compared with the mean optical depths of states in two sorts of transistor, which were put down to vacancies only by comparison with DFT. On average HSE06's were 17 and 31% too shallow, DD-PBE0's 36 and 13% too deep, and HISS's within 15%. HSE06's gap of amorphous InGaZnO₄ is 21% under measured ones, and DD-PBE0's and HISS's are 8 to 9% over.", "cell": {"atoms": "Sn22 Zn44 O88", "side_Å": 12.43, "film's_density_g/cm³": 5.98}, "site": "cell 3, site 86 (SnZn2), an O that was chosen at random, apart from its cell's others", "that_O_in_the_perfect_film": {"its_metals_(and_how_many_O_each_has)": "Zn at 1.93 Å (3 O), Zn at 1.95 Å (5 O), Sn at 2.02 Å (6 O)", "Bader_charge_e": -1.28, "electron's_potential_energy_over_the_mean_at_O_eV": 0.2, "atoms_within_3.5_Å_xyz": "O 0.00 0.00 0.00; Zn 1.22 0.28 1.46; Zn -0.89 1.69 -0.42; Sn -1.00 -1.72 -0.34; O 0.67 1.92 -1.94; Zn 0.81 0.08 -2.73; O -0.05 -1.73 -2.37; O 0.46 -2.93 0.40; O -2.29 -1.52 1.27; O -2.15 1.51 1.54; O -2.47 -0.86 -1.61; O 2.00 2.01 1.19; O 1.81 -1.26 2.36; Zn 2.29 2.43 -0.81; Zn 2.35 -2.37 0.88"}, "cell's_gap_eV": {"r²SCAN": 1.36, "HSE06": 2.47, "DD-PBE0": 3.35, "HISS": 3.37, "HSE06, relaxed": 2.56}, "calculated_static_permittivity_in_the_correction": 14.5, "charges": [{"charge": "+2", "starting_structures": "28, of which 4 went to another place or bonding", "film's_change": {"furthest_move": "Zn by 1.60 Å", "move_over_0.5_Å": "3 Zn", "bonds_broken": "2 Sn–O and 2 Zn–O", "bonds_made": "3 Zn–O"}, "atoms_within_3.5_Å_xyz": "Sn -1.08 -1.91 -0.37; Zn -1.04 1.91 -0.48; O 0.16 -1.62 -1.99; O 0.56 1.82 -1.76; O -2.12 1.50 1.34; Zn 0.76 0.06 -2.83; O -2.24 -1.48 1.24; O -2.41 -0.84 -1.54; O 0.44 -2.90 0.52; O 2.11 1.99 1.24; Zn 2.31 2.37 -0.76; Zn 2.35 -2.31 0.92", "formation_energy_eV": {"r²SCAN": 3.35, "HSE06": 3.56, "DD-PBE0": 4.33, "HISS": 4.58, "HSE06, relaxed": 3.63}, "of_which_the_images'_correction_in_r²SCAN_eV": 0.38, "a_lower_form_one_hop_away": {"hop": "the vacancy moves", "barrier_in_r²SCAN_eV": 0.24, "formation_energy_eV": {"r²SCAN": 2.47, "HSE06": 2.66, "DD-PBE0": 3.43, "HISS": 3.62, "HSE06, relaxed": 2.75}}}, {"charge": "+1", "starting_structures": "6, of which 1 gave electrons to the conduction band", "trapped_electrons": {"of_the_highest_filled_level": "Sn with 5 O has 28% (and gains 0.54 e), Zn with 4 O has 7% (and gains 0.08 e)", "closest_of_those_metals": "Sn–Zn at 3.52 Å, against 3.41 in the perfect film"}, "film's_change": {"furthest_move": "Zn by 1.57 Å", "move_over_0.5_Å": "2 Zn", "bonds_broken": "1 Zn–O", "bonds_made": "3 Zn–O"}, "trapped_electrons'_Kohn–Sham_level_eV": {"r²SCAN": -0.42, "HSE06": -0.95, "DD-PBE0": -1.74, "HISS": -1.5, "HSE06, relaxed": -1.01}, "formation_energy_eV": {"r²SCAN": 3.53, "HSE06": 3.63, "DD-PBE0": 4.05, "HISS": 4.43, "HSE06, relaxed": 3.67}, "of_which_the_images'_correction_in_r²SCAN_eV": 0.09}, {"charge": "0", "starting_structures": "32", "trapped_electrons": {"of_the_highest_filled_level": "Sn with 4 O has 29% (and gains 1.09 e), Zn with 4 O has 5% (and gains 0.08 e)", "closest_of_those_metals": "Sn–Zn at 3.26 Å, against 3.41 in the perfect film"}, "film's_change": {"furthest_move": "Zn by 1.57 Å", "move_over_0.5_Å": "4 Zn and 7 O", "bonds_broken": "2 Sn–O and 2 Zn–O", "bonds_made": "1 Sn–O and 4 Zn–O"}, "atoms_within_3.5_Å_xyz": "Sn -1.00 -1.55 -0.06; Zn -0.95 1.68 -0.44; O 0.65 1.82 -1.78; O -2.13 1.47 1.47; O 0.52 -2.94 0.55; O 2.13 2.02 1.28; O -2.37 -1.57 1.51; Zn 0.74 0.13 -3.22; Zn 2.30 2.33 -0.72; Zn 2.39 -2.32 0.91; O -2.58 1.86 -1.42", "trapped_electrons'_Kohn–Sham_level_eV": {"r²SCAN": -0.79, "HSE06": -1.47, "DD-PBE0": -2.28, "HISS": -2.07, "HSE06, relaxed": -1.54}, "formation_energy_eV": {"r²SCAN": 3.2, "HSE06": 3.0, "DD-PBE0": 3.04, "HISS": 3.46, "HSE06, relaxed": 3.02}, "a_lower_form_one_hop_away": {"hop": "the vacancy moves", "barrier_in_r²SCAN_eV": 1.44, "formation_energy_eV": {"r²SCAN": 3.13, "HSE06": 2.86, "DD-PBE0": 2.9, "HISS": 3.2, "HSE06, relaxed": 2.86}}}], "level_(+2/0)_from_the_conduction_edge_eV": {"r²SCAN": -0.08, "HSE06": -0.28, "DD-PBE0": -0.65, "HISS": -0.56, "HSE06, relaxed": -0.31}, "that_level_with_the_lower_forms_one_hop_away_eV": {"r²SCAN": 0.33, "HSE06": 0.1, "DD-PBE0": -0.26, "HISS": -0.21, "HSE06, relaxed": 0.06}, "stable_charge_at_the_conduction_edge,_before_any_hop": {"r²SCAN": "0", "HSE06": "0", "DD-PBE0": "0", "HISS": "0", "HSE06, relaxed": "0"}, "those_methods_agree_on_it": true, "levels_with_every_charge_at_the_chosen_site_eV": {"(+2/+1)": {"r²SCAN": 0.18, "HSE06": 0.08, "DD-PBE0": -0.28, "HISS": -0.15, "HSE06, relaxed": 0.04}, "(+1/0)": {"r²SCAN": -0.33, "HSE06": -0.63, "DD-PBE0": -1.01, "HISS": -0.97, "HSE06, relaxed": -0.65}}, "correlation_energy_U_there,_the_second_electron's_level_less_the_first's_eV": {"r²SCAN": -0.51, "HSE06": -0.7, "DD-PBE0": -0.73, "HISS": -0.82, "HSE06, relaxed": -0.69}, "notes": ["At charge +1, in r²SCAN, the highest filled level lies over the conduction edge or within 0.6 eV of it, so in a larger cell the band may take its electrons.", "At charge +1, the program warns of unconfirmed_state in HSE06 and DD-PBE0.", "At charge 0, the film doesn't go back once the defect is undone, but in r²SCAN stays 0.11 eV over where it began.", "In r²SCAN, HSE06 and relaxed HSE06, the other charge is the stable one after that hop."], "note_on_the_runs": "A run of rough relaxations has up to four, with the time of all and the steps of the longest.", "run_times": ["rough r²SCAN relaxations of a search, in our DFT code, 37 runs (153 to 154 atoms): 77 to 1,340 s each on 4 vCPUs (AMD EPYC, Intel Xeon).", "relaxations with a learned potential, and not DFT, 2 runs (153 atoms): 3 to 5 s each on one shared H100.", "r²SCAN relaxation and single point, in our DFT code, 5 runs (153 to 154 atoms): 145 to 726 s each on 8 vCPUs (AMD EPYC, Intel Xeon).", "single points in HSE06, DD-PBE0, HISS, with the search for lower states, in our DFT code, 4 runs (153 to 154 atoms): 39 to 165 s each on one H100.", "HSE06 relaxation and single point, in our DFT code, 4 runs (153 to 154 atoms): 22 to 70 s each on one H100.", "the molecule O₂ in each method, in our DFT code (2 atoms): 188 s on 8 vCPUs (Intel Xeon).", "r²SCAN force constants by finite differences, in our DFT code (154 atoms): 334 s on 8 vCPUs (Intel Xeon).", "single points in r²SCAN, HSE06, DD-PBE0, HISS, with the search for lower states, in our DFT code (154 atoms): 2,688 s on 32 vCPUs (Intel Xeon).", "single points in HSE06, with the search for lower states, in our DFT code (154 atoms): 1,592 s on 32 vCPUs (Intel Xeon)."]}